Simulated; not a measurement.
{"formula": "BaGd2PdO5", "space_group": "P4/mbm", "property": "refractive index and optical absorption", "method": {"name": "r²SCAN by independent particles, moved to HSE06's gap, without excitons, local fields, phonons or spin–orbit coupling", "program": "dft", "known_error": "We have no test on magnets, and in our tests on 54 other crystals with direct gaps over 1.2 eV, it missed the refractive index measured below the gap by 3% on average."}, "notes": ["In a magnet one shift for all transitions is crude, and those within an ion's own shell, which colour many such crystals, are missing. r²SCAN misplaces the f levels of Gd, so the transitions from or to them are unreliable.", "The onsets share the error of HSE06's gap. We have no test on such crystals, and in our tests on nine compounds of Pd, Pt or Ir without moments, none an oxide, fluoride or chloride, HSE06 missed the measured gap by 0.3 eV on average, either way.", "Coordinates of k are in the reciprocal axes of the conventional cell.", "The remaining notes are on the crystal's structure and ground state.", "The gap in r²SCAN is typically 20 to 30% too narrow, by our tests.", "r²SCAN can choose the wrong magnetic order, or give one to a crystal that really has none."], "values": {"refractive_index_at_long_wavelengths": 2.18, "electronic_permittivity": 4.75, "refractive_index_at_589_nm": 2.24, "refractive_index_at_589_nm_by_polarisation": {"across c": 2.21, "along c": 2.29}, "birefringence_at_long_wavelengths": 0.07, "birefringence_at_589_nm": 0.085, "abbe_number": 28, "onset_of_direct_absorption_at_1_per_μm_eV": 4.1, "onset_above_band_gap_eV": 0.15, "onset_of_direct_absorption_at_10_per_μm_eV": 4.37, "direct_absorption_at_589_nm_per_μm": 0, "efficiency_of_an_ideal_solar_cell_0.5_μm_thick_by_direct_absorption_percent": 0.0}, "structure": {"cell": {"a": 6.608, "c": 5.882}, "sites": [["Ba", "2a", 0, 0, 0], ["Gd", "4h", 0.1736, 0.6736, 0.5], ["Pd", "2d", 0, 0.5, 0], ["O", "2b", 0, 0, 0.5], ["O", "8k", 0.3586, 0.8586, 0.2548]], "relaxed_in": "r²SCAN", "starting_structure": "a measured one from the Crystallography Open Database"}, "ground_state": {"method": "r²SCAN", "program": "dft", "energy_above_hull_meV_per_atom": 0, "magnetic_order": "antiferromagnetic"}, "notes_on_the_results": {"notes": ["Every transition is moved up by 1.45 eV, which makes the least direct gap 4.08 eV, as in HSE06. The band gap in HSE06 is 3.95 eV, and without phonons nothing is absorbed between the two.", "The transition across r²SCAN's least direct gap, at a point near k = (0.2, 0.2, 0.5), is forbidden or nearly so: its Kane energy 2|p|²/m is under 0.01 eV. The first transition at that point whose mean Kane energy is 1 eV or more lies 2.42 eV higher.", "The polarisations' onsets lie close together: their spread, from where one reaches 1 per μm to where all do, is 0.07 eV.", "Up to 11 eV, the mean ε₂, smoothed, has 5 peaks, of which the lowest in energy and the most prominent are 1.1 at 4.5 eV, 5.9 at 6.2 eV, 5.7 at 7.6 eV and 5.4 at 9.5 eV."]}, "run_times": {"this_property": ["HSE06 single point with band energies (18 atoms, 36 k-points, bands at 9 k-points, spin-polarised): 94 s on 16 vCPUs (AMD EPYC).", "r²SCAN single point with independent-particle optics, 2 runs (18 atoms, 144 k-points, spin-polarised): 62 s (1 k-point for the optics, 97 empty bands) and 24 min (123 empty bands) on 16 vCPUs (AMD EPYC).", "Together these used 7.0 vCPU-hours."]}}